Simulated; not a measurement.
{"formula": "RbCuScBr6", "space_group": "P1", "property": "magnetic ground state among collinear orders", "method": {"name": "r²SCAN+rVV10", "program": "dft", "known_error": "On insulators without a U in our tests, it told rightly whether a magnet has a net moment or is an antiferromagnet in 124 of 135, missed measured ordered moments by 0.4 μB on average, and gave an order to 9 of 22 that really have none. Its competing phases and elements may have used any of our builds. Put on one zero, their energies agreed within 0.13 meV per atom in nine of ten, but about one magnetic run in fifty ended in another state."}, "notes": ["The moments are spins alone, and a site's is that within a sphere whose radius is about 0.4 of its atom's shortest bond.", "A label such as Br1 counts that element's sites, in the structure's order.", "Without a U, the gap in r²SCAN+rVV10 of a compound with moments on an open d shell can be several times too narrow."], "caution": "Some of these results are doubtful; see the notes after them.", "structure": {"cell": {"a": 6.59, "b": 6.629, "c": 7.002, "alpha": 94.28, "beta": 98.48, "gamma": 109.31}, "sites": [["Rb", "1a", 0, 0, 0], ["Cu", "1a", 0.8076, 0.3202, 0.4382], ["Sc", "1a", 0.4209, 0.6214, 0.5083], ["Br", "1a", 0.067, 0.5776, 0.2493], ["Br", "1a", 0.1336, 0.2873, 0.6292], ["Br", "1a", 0.4254, 0.8966, 0.7797], ["Br", "1a", 0.4961, 0.3566, 0.2294], ["Br", "1a", 0.6688, 0.9249, 0.3308], ["Br", "1a", 0.7307, 0.5178, 0.7195]], "relaxed_in": "r²SCAN+rVV10", "starting_structure": "a calculated one from the Alexandria database"}, "values": {"magnetic_order": "antiferromagnetic", "kind_of_order_is_decided_in_this_method": true, "net_moment_μB_per_formula_unit": 0.0, "site_moments_μB": {"Cu": [0.49, -0.49], "Br1": [0.04, -0.04], "Br2": [0.09, -0.09], "Br4": [0.1, -0.1], "Br5": [0.06, -0.06], "Br6": [0.04, -0.04]}, "list_of_orders": [{"order": "the ground state's order (spins opposed in all of the Cu–Cu pairs at 6.59 Å, none at 6.63 Å and none at 7.00 Å)", "energy_meV_per_magnetic_atom": -1.8}, {"order": "spins opposed in all of the Cu–Cu pairs at 6.59 Å, none at 6.63 Å and all at 7.00 Å", "energy_meV_per_magnetic_atom": -1.4}, {"order": "spins opposed in all of the Cu–Cu pairs at 6.59 Å, all at 6.63 Å and none at 7.00 Å", "energy_meV_per_magnetic_atom": -1.2}, {"order": "spins opposed in all of the Cu–Cu pairs at 6.59 Å, all at 6.63 Å and all at 7.00 Å", "energy_meV_per_magnetic_atom": -0.8}, {"order": "parallel spins", "energy_meV_per_magnetic_atom": 0}]}, "ground_state": {"method": "r²SCAN+rVV10", "program": "dft", "energy_above_hull_meV_per_atom": 52}, "notes_on_the_results": {"notes": ["By their coarse meshes of k-points, the list's energies can be several meV off.", "The crystal's relaxation moved far from the starting structure.", "Spins are opposed in all of the Cu–Cu pairs at 6.59 Å and in none at 6.63 Å. The spins form alternating (100) layers, 6.1 Å apart. With its spins parallel, the net moment is 1.00 μB per formula unit, which counts the spin outside the spheres too.", "This is the lowest state found from 13 collinear starts. The list's distances and energies, per Cu, are from rougher runs with fewer k-points, on the structure relaxed from parallel spins. With the full k-points, and relaxed only where that promised a gain, this state lies 1.8 meV per Cu below parallel spins. Relaxing this order promised next to no gain, so its structure is the one to which the parallel start relaxed. The list leaves out further states, from −0.2 up."]}}